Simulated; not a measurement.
{"formula": "RaCeCl4", "space_group": "C2/c", "property": "Bader charges", "method": {"name": "r²SCAN+U (U = 1 eV on Ce), with Bader's analysis of the density", "program": "our DFT code", "known_error": "In our tests on over 100 crystals, our DFT code's and VASP's mean charges of an element differed by 0.01 e in the median, and by about 0.3 e at most, in perchlorates, where our DFT code's match a calculation with all the electrons."}, "notes": ["A Bader charge is not an oxidation state: in a salt it's usually smaller, and in an alloy it also counts how the atoms share the space.", "Our own script averages the atoms' charges, and gives any maximum of the density on a bond between two like atoms of a non-metal or metalloid to those atoms.", "The values leave out spin–orbit coupling.", "The remaining notes are on the crystal's structure and ground state.", "Nearly all the compounds of Ra from which the hull is built are copies of like elements' compounds, so a missing competing phase is likelier than usual.", "In our tests on UO₂, CeO₂ and CeF₃, the gap in r²SCAN+U was about 1 to 3 eV too narrow (against the measured gaps in Chen and Kaltsoyannis, J. Phys. Chem. C 126, 11426, 2022; Lukens et al., Chemical Science, 2023; and Itoh et al., Journal of Luminescence, 2009).", "r²SCAN+U can choose the wrong magnetic order, or give one to a crystal that really has none."], "caution": "The crystal's structure or ground state is in some doubt; see the notes after the results.", "values": {"mean_charges_e": {"Ra": 1.67, "Ce": 1.55, "Cl": -0.8}, "mean_basin_volumes_Å3": {"Ra": 30.9, "Ce": 21.7, "Cl": 32.1}}, "structure": {"cell": {"a": 9.498, "b": 13.689, "c": 6.869, "beta": 122.25}, "sites": [["Ra", "4e", 0, 0.1382, 0.25], ["Ce", "4e", 0, 0.5041, 0.25], ["Cl", "8f", 0.1103, 0.3314, 0.5716], ["Cl", "8f", 0.2094, 0.0587, 0.7785]], "relaxed_in": "r²SCAN+U (U = 1 eV on Ce)", "starting_structure": "a guess, made by putting other elements into another crystal's structure, with its cell estimated from like compounds, by learned potentials and a fit to DFT's volumes"}, "ground_state": {"method": "r²SCAN+U", "program": "our DFT code", "energy_above_hull_meV_per_atom": 0, "magnetic_order": "antiferromagnetic", "kind_of_order_is_decided_in_this_method": false}, "notes_on_the_results": {"notes": ["The basins leave out 4% of the cell, where the density is under 0.001 electrons per bohr³.", "The remaining notes are on the crystal's structure and ground state.", "The lowest calculated mixture of competing phases rests on the fitted energy of Ce, with which that metal's compounds are usually off by 0.1 eV for each of its atoms, and seldom by over 0.3. Alloys and other metal-rich compounds of Ce are left out in r²SCAN+U, and one of them might lower the mixture.", "The magnetic order is undecided, since the lowest states are too close to rank with confidence."]}, "run_times": {"this_property": ["Our DFT code, r²SCAN+U single point with Bader charges (24 atoms, 144 k-points, spin-polarised): 9.0 min on 16 vCPUs (Intel Xeon)."]}}